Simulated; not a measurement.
{"formula": "AlN", "space_group": "F-43m", "property": "the optical frequencies, with the atoms that move in each", "method": {"name": "lattice dynamics at Γ, starting from the crystal as relaxed in MS2", "program": "VASP 6.6.1", "run_in": "MS2", "as_run": ["VASP calculated the vibrations at Γ from displacements in MS2, for the relaxed crystal."], "in_general": "The harmonic frequencies at the zone centre of the primitive cell are calculated in the ground state's own method and magnetic order, for a metal or an insulator. They leave out the longitudinal shift, anharmonicity and the rest of the zone, so they can't show that a crystal is stable. Against 15 or more crystals' measurements, r²SCAN's and HSE06's highest frequency was typically 2 or 3% off, more if soft. Our DFT code gives the force constants, or VASP the forces on displaced atoms, from which our own scripts take them. The scripts impose the crystal's symmetry and the acoustic sum rule, and find the modes."}, "notes": ["VASP calculated the vibrations at Γ from displacements in MS2, for the relaxed crystal."], "structure": {"cell": {"a": 4.364}, "sites": [["Al", "4a", 0, 0, 0], ["N", "4c", 0.25, 0.25, 0.25]], "relaxed_in": "MS2", "starting_structure": "a calculated one from the Materials Cloud three-dimensional crystals database, as copied in the data set Massive Atomic Diversity"}, "values": {"lowest_optical_vibration_at_Γ_in_cm⁻¹": 665, "highest_vibration_at_Γ_without_the_longitudinal_shift_in_cm⁻¹": 665}, "notes_on_the_results": {"notes": ["Optical vibrations at Γ in cm⁻¹: 665 (×3). Its kinetic energy is 66% N and 34% Al. In a polar crystal these are the transverse frequencies.", "Each element's frequency in cm⁻¹, if one of its atoms moved in every primitive cell, all in step, with the other atoms held, as a root mean square over sites and directions: Al 389 and N 540. That leaves out the forces between an atom and its own copies, the nearest 3.1 Å away, so an atom that moved alone could be far faster. The root mean square of all the frequencies at Γ, with the three acoustic ones as zero, is 470 cm⁻¹."]}, "run_times": {"this_calculation": ["VASP, MS2 forces in one displaced cell for Γ phonons, 2 runs (2 atoms, 432 k-points): 10 to 14 s each on 16 vCPUs."]}}